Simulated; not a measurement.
{"formula": "Ca3Zr2O7", "space_group": "Cmcm", "property": "Seebeck coefficient against doping and temperature", "of": {"carriers": "electrons"}, "method": {"name": "Boltzmann equation at a constant relaxation time, on HSE06's bands with spin–orbit coupling, as our own script fitted them to its levels and r²SCAN's", "program": "The DFT code and BoltzTraP2 26.3.1", "known_error": "In our only tests with gaps over 1 eV in r²SCAN, on three oxides and TiCoSb, whose gaps reach 2.2 eV, it fell short of all 14 measured coefficients, typically by a third. Our checks add no k-points between the lines that a note describes, so a value can occasionally be off by several times what they show, above all where many bands cross near an edge, as in a supercell."}, "notes": ["Each mass is that of one parabolic band with as many electrons and the same conductivity or Seebeck coefficient.", "While one sign of carrier conducts, the coefficient depends on how the relaxation time changes with energy, and not on its length. The second set of values has scattering in proportion to the density of states, which in doped crystals missed measurements by more, nearly always falling short, and sometimes had the wrong sign.", "Doping only moves the Fermi level in the static crystal's bands, which is crude at 10²¹ per cm³. Phonon drag and polarons are left out, and whether the crystal can be so doped or so heated isn't calculated.", "The remaining notes are on the crystal's structure and ground state.", "The gap in r²SCAN is typically 20 to 30% too narrow, by our tests."], "caution": "Some of these results are doubtful; see the notes after them.", "values": {"net_doping_per_cm3": [1e+18, 1e+19, 1e+20, 1e+21], "seebeck_coefficient_microvolt_per_K": {"300 K": [-486, -291, -116, -31], "600 K": [-573, -375, -186, -57], "900 K": [-626, -428, -236, -81]}, "seebeck_coefficient_with_scattering_by_density_of_states_microvolt_per_K": {"300 K": [-438, -246, -96, -26], "600 K": [-531, -334, -149, -42], "900 K": [-579, -382, -190, -57]}, "seebeck_coefficient_by_axis_microvolt_per_K": {"a": {"300 K": [-428, -231, -47, null], "600 K": [-492, -294, -102, null], "900 K": [-534, -336, -142, null]}, "b": {"300 K": [-490, -294, -118, -31], "600 K": [-575, -378, -188, -58], "900 K": [-628, -430, -237, -81]}, "c": {"300 K": [-488, -293, -117, -31], "600 K": [-575, -377, -188, -58], "900 K": [-628, -430, -238, -81]}}, "conductivity_over_relaxation_time_1e18_per_ohm_m_s": {"300 K": [0.04, 0.4, 3.8, 34], "600 K": [0.038, 0.38, 3.7, 33], "900 K": [0.036, 0.36, 3.6, 32]}, "conductivity_over_relaxation_time_by_axis_1e18_per_ohm_m_s": {"a": {"300 K": [0.0057, 0.054, 0.29, null], "600 K": [0.0031, 0.03, 0.21, null], "900 K": [0.002, 0.019, 0.15, null]}, "b": {"300 K": [0.053, 0.53, 5.2, 47], "600 K": [0.051, 0.51, 5.0, 46], "900 K": [0.05, 0.5, 4.9, 45]}, "c": {"300 K": [0.062, 0.62, 6.0, 54], "600 K": [0.06, 0.59, 5.8, 53], "900 K": [0.058, 0.58, 5.7, 52]}}, "fermi_level_above_the_conduction_band_bottom_eV": {"300 K": [-0.08, -0.02, 0.07, 0.36], "600 K": [-0.22, -0.09, 0.05, 0.35], "900 K": [-0.37, -0.19, 0.0, 0.34]}, "conductivity_mass_in_electron_masses": {"300 K": [0.7, 0.71, 0.74, 0.83], "600 K": [0.74, 0.75, 0.76, 0.85], "900 K": [0.77, 0.77, 0.79, 0.87]}, "seebeck_mass_in_electron_masses": {"300 K": [0.94, 0.95, 0.93, 1.0], "600 K": [0.92, 0.92, 0.92, 0.97], "900 K": [0.93, 0.93, 0.94, 0.93]}, "highest_power_factor_over_relaxation_time_1e10_W_per_m_K2_s": {"300 K": 5.3, "600 K": 14, "900 K": 25}, "doping_at_that_power_factor_per_cm3": {"300 K": 6e+19, "600 K": 5e+20, "900 K": 4e+20}, "seebeck_coefficient_at_that_power_factor_microvolt_per_K": {"300 K": -148, "600 K": -93, "900 K": -131}, "with_a_coefficient_of_at_least_100_microvolt_per_K": {"highest_power_factor_over_relaxation_time_1e10_W_per_m_K2_s": {"600 K": 14}, "doping_at_that_power_factor_per_cm3": {"600 K": 4e+20}, "seebeck_coefficient_at_that_power_factor_microvolt_per_K": {"600 K": -101}}, "gap_of_these_bands_eV": 5.04}, "structure": {"cell": {"a": 19.847, "b": 5.753, "c": 5.738}, "sites": [["Ca", "4c", 0, 0.2217, 0.25], ["Ca", "8g", 0.1923, 0.2435, 0.25], ["Zr", "8g", 0.1014, 0.745, 0.25], ["O", "4c", 0, 0.6296, 0.25], ["O", "8e", 0.0763, 0, 0], ["O", "8e", 0.3726, 0, 0], ["O", "8g", 0.2008, 0.8529, 0.25]], "relaxed_in": "r²SCAN", "starting_structure": "a calculated one from the Materials Project"}, "ground_state": {"method": "r²SCAN", "program": "dft", "energy_above_hull_meV_per_atom": 61, "magnetic_order": "none"}, "notes_on_the_results": {"notes": ["The bands are r²SCAN's, corrected by a fit to HSE06's own levels at 48 k-points. Near the edges the fit misses a point that is left out of it by about 10 meV, on average.", "The bands have a gap of 5.04 eV, against a gap of 4.06 eV in r²SCAN with spin–orbit coupling.", "Within 0.3 eV of their bottom, the conduction bands have minima at Γ (one valley) and at the zone-boundary point k = (1, 0, 0) (one valley, 0.21 eV higher). Here k is in the reciprocal axes of the conventional cell. Valleys with a barrier of under 15 meV between them count as one. Where two bands cross, the interpolation can make the crossing look like a valley.", "The sums count the calculated bands' states within 1.2 eV of the band edges, with BoltzTraP2's limit on the Fermi function's argument (fd._FD_XMAX) set to 60. For the second set, our script finds the mean squared velocity at each energy in bins of 0.005 meV, on up to eight randomly shifted k-meshes.", "BoltzTraP2 interpolated the bands from 507 k-points that symmetry leaves distinct, and misses further points near the edges by about 1 meV. The crystal's lattice planes lie up to 9.9 Å apart, so each k-point near a band edge was put on a line of 16 across the zone, at right angles to those planes. As a check, the sums were repeated with lines of half as many, and with a Fourier series that is smoother from one line to the next, each time with other random shifts. That changes the given tables of Seebeck coefficients and conductivities by 1% or less, with a coefficient's size taken as at least 86 μV/K and at most 500. The values along an axis are null wherever it conducts under 2% as well as the best, since the fit's errors of a few meV can exceed the bands' own dispersion along it.", "The values without an axis are for grains of all orientations side by side. It can conduct under 5% as well along a as it does at best, so the coefficient there is of little use.", "The highest power factor is sought among the dopings of 10¹⁷ to 10²¹ per cm³ that give the coefficient the carriers' own sign, and leave the Fermi level within 0.5 eV of the gap. At 600 K its coefficient is under 100 μV/K in size, so the carriers' own conduction of heat would leave a poor thermoelectric.", "The remaining notes are on the crystal's structure and ground state.", "Another structure of this formula, one built by analogy in space group Cmc2_1, lies 37 meV per atom below the crystal."]}, "run_times": {"this_property": ["r²SCAN+SOC single point with band energies, 6 runs (24 atoms, 32 k-points): from 15 s (bands at 6 k-points) to 57 s (bands at 45 k-points) on 16 vCPUs (AMD EPYC), summing to 3.8 min.", "Gaussian-process model of a hybrid's correction to the bands, 4 runs: 1 to 2 s each on 4 vCPUs (AMD EPYC), summing to 7 s.", "HSE06+SOC single point with band energies, 6 runs (24 atoms, 15 k-points, light settings): from 40 s to 1.8 min (both of those: bands at 6 k-points) on 32 vCPUs (AMD EPYC), summing to 7.1 min.", "r²SCAN+SOC single point with band energies, 5 runs (24 atoms, 32 k-points): from 82 s (bands at 76 k-points) to 4.1 min (bands at 75 k-points) on 16 vCPUs (Intel Xeon), summing to 13 min.", "BoltzTraP2, band interpolation and Boltzmann transport, 3 runs (24 atoms, 23 bands): from 41 s (275 irreducible k-points) to 44 s (507 irreducible k-points) on 4 vCPUs (AMD EPYC), summing to 2.1 min.", "BoltzTraP2, band interpolation and search for valleys (24 atoms, 23 bands, 135 irreducible k-points): 5 s on 4 vCPUs (AMD EPYC).", "Together these used 8.5 vCPU-hours."]}}